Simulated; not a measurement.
{"series": "A free film of tetragonal (P4₂/nmc) HfO2 with (110) faces, 6 layers of cations thick, at its crystal's own lattice, with n × (HF taken up) on each face of the cell", "what_changes": "the number n", "about": "These values are gathered from the members' own records, and the series may have further members that aren't given here. A pair of members is compared in the methods that have both. The methods disagree on it if two put it in opposite orders, each by more than any stated margin, and it's otherwise too close to tell if one is within that margin. Signs are counted likewise. A percentage is null where the mean size is within the margin. Agreement between methods doesn't show that they're right.", "quantities": [{"quantity": "the mean surface energy of its two faces, against free HF at 0 K, in J/m²", "methods_and_checks": ["Single points, in VASP unless another code is named, on r²SCAN+rVV10 structures that the learned potential PET-MAD searched, at 0 K with static nuclei. One-shot HSE06 is HSE06's energy and levels on r²SCAN+rVV10's orbitals, without self-consistency. It hasn't been checked against measurements. A search with twice the effort, from another seed, found a lower form, by over 0.02 J/m², in 3 of 34 films with an ending or moved ions that keep their phase. The largest gain was 0.09 J/m², or 8% of their mean surface energy. The records give the forms so found, but a film with no such start may have missed as much."], "members": [{"member": "n = 1", "note": "A film that we count as having left this phase is 0.78 J/m² lower in r²SCAN+rVV10. Any faces with which it leaves its phase are passed over, so its faces needn't be those that it has at other thicknesses.", "r²SCAN+rVV10": 0.693, "r²SCAN": 0.499, "PBEsol": 0.504, "LDA": 0.548, "one-shot HSE06": 0.505, "HSE06": 0.502}, {"member": "n = 2", "note": "A film that we count as having left this phase is 0.19 J/m² lower in r²SCAN+rVV10. Any faces with which it leaves its phase are passed over, so its faces needn't be those that it has at other thicknesses.", "r²SCAN+rVV10": -1.042, "r²SCAN": -1.132, "PBEsol": -1.001, "LDA": -1.262, "one-shot HSE06": -0.958, "HSE06": -0.959}], "agreement": {"margin": 0.02, "all methods": {"on_each_member's_sign": {"agree": 2, "disagree": 0}, "on_each_pair's_order": {"agree": 1, "disagree": 0}}, "r²SCAN against r²SCAN+rVV10": {"on_each_member's_sign": {"agree": 2, "disagree": 0}, "on_each_pair's_order": {"agree": 1, "disagree": 0}, "mean_difference": -0.142, "mean_absolute_difference_as_percent_of_the_mean_size": 16.4, "mean_absolute_difference_in_changes_between_members_as_percent_of_their_mean_size": 6.0}, "PBEsol against r²SCAN+rVV10": {"on_each_member's_sign": {"agree": 2, "disagree": 0}, "on_each_pair's_order": {"agree": 1, "disagree": 0}, "mean_difference": -0.074, "mean_absolute_difference_as_percent_of_the_mean_size": 13.3, "mean_absolute_difference_in_changes_between_members_as_percent_of_their_mean_size": 13.3}, "LDA against r²SCAN+rVV10": {"on_each_member's_sign": {"agree": 2, "disagree": 0}, "on_each_pair's_order": {"agree": 1, "disagree": 0}, "mean_difference": -0.182, "mean_absolute_difference_as_percent_of_the_mean_size": 21.0, "mean_absolute_difference_in_changes_between_members_as_percent_of_their_mean_size": 4.3}, "one-shot HSE06 against r²SCAN+rVV10": {"on_each_member's_sign": {"agree": 2, "disagree": 0}, "on_each_pair's_order": {"agree": 1, "disagree": 0}, "mean_difference": -0.052, "mean_absolute_difference_as_percent_of_the_mean_size": 15.7, "mean_absolute_difference_in_changes_between_members_as_percent_of_their_mean_size": 15.7}, "HSE06 against r²SCAN+rVV10": {"on_each_member's_sign": {"agree": 2, "disagree": 0}, "on_each_pair's_order": {"agree": 1, "disagree": 0}, "mean_difference": -0.054, "mean_absolute_difference_as_percent_of_the_mean_size": 15.8, "mean_absolute_difference_in_changes_between_members_as_percent_of_their_mean_size": 15.8}}}, {"quantity": "the film's energy over the compound's usual crystal, against free HF at 0 K, in meV per cation", "methods_and_checks": ["Single points, in VASP unless another code is named, on r²SCAN+rVV10 structures that the learned potential PET-MAD searched, at 0 K with static nuclei. One-shot HSE06 is HSE06's energy and levels on r²SCAN+rVV10's orbitals, without self-consistency. It hasn't been checked against measurements. A search with twice the effort, from another seed, found a lower form, by over 0.02 J/m², in 3 of 34 films with an ending or moved ions that keep their phase. The largest gain was 0.09 J/m², or 8% of their mean surface energy. The records give the forms so found, but a film with no such start may have missed as much."], "members": [{"member": "n = 1", "note": "A film that we count as having left this phase is 0.78 J/m² lower in r²SCAN+rVV10. Any faces with which it leaves its phase are passed over, so its faces needn't be those that it has at other thicknesses.", "r²SCAN+rVV10": 315.2, "r²SCAN": 282.5, "PBEsol": 271.0, "LDA": 262.7, "one-shot HSE06": 292.0, "HSE06": 290.5}, {"member": "n = 2", "note": "A film that we count as having left this phase is 0.19 J/m² lower in r²SCAN+rVV10. Any faces with which it leaves its phase are passed over, so its faces needn't be those that it has at other thicknesses.", "r²SCAN+rVV10": -154.1, "r²SCAN": -158.7, "PBEsol": -135.8, "LDA": -226.9, "one-shot HSE06": -103.6, "HSE06": -104.8}], "agreement": {"margin": 3.0, "all methods": {"on_each_member's_sign": {"agree": 2, "disagree": 0}, "on_each_pair's_order": {"agree": 1, "disagree": 0}}, "r²SCAN against r²SCAN+rVV10": {"on_each_member's_sign": {"agree": 2, "disagree": 0}, "on_each_pair's_order": {"agree": 1, "disagree": 0}, "mean_difference": -18.6, "mean_absolute_difference_as_percent_of_the_mean_size": 7.9, "mean_absolute_difference_in_changes_between_members_as_percent_of_their_mean_size": 6.0}, "PBEsol against r²SCAN+rVV10": {"on_each_member's_sign": {"agree": 2, "disagree": 0}, "on_each_pair's_order": {"agree": 1, "disagree": 0}, "mean_difference": -13.0, "mean_absolute_difference_as_percent_of_the_mean_size": 13.3, "mean_absolute_difference_in_changes_between_members_as_percent_of_their_mean_size": 13.3}, "LDA against r²SCAN+rVV10": {"on_each_member's_sign": {"agree": 2, "disagree": 0}, "on_each_pair's_order": {"agree": 1, "disagree": 0}, "mean_difference": -62.7, "mean_absolute_difference_as_percent_of_the_mean_size": 26.7, "mean_absolute_difference_in_changes_between_members_as_percent_of_their_mean_size": 4.3}, "one-shot HSE06 against r²SCAN+rVV10": {"on_each_member's_sign": {"agree": 2, "disagree": 0}, "on_each_pair's_order": {"agree": 1, "disagree": 0}, "mean_difference": 13.7, "mean_absolute_difference_as_percent_of_the_mean_size": 15.7, "mean_absolute_difference_in_changes_between_members_as_percent_of_their_mean_size": 15.7}, "HSE06 against r²SCAN+rVV10": {"on_each_member's_sign": {"agree": 2, "disagree": 0}, "on_each_pair's_order": {"agree": 1, "disagree": 0}, "mean_difference": 12.3, "mean_absolute_difference_as_percent_of_the_mean_size": 15.8, "mean_absolute_difference_in_changes_between_members_as_percent_of_their_mean_size": 15.8}}}, {"quantity": "the film's gap, in eV", "methods_and_checks": ["Single points, in VASP unless another code is named, on r²SCAN+rVV10 structures that the learned potential PET-MAD searched, at 0 K with static nuclei. One-shot HSE06 is HSE06's energy and levels on r²SCAN+rVV10's orbitals, without self-consistency. The crystals' ionisation energies in HSE06, one-shot or self-consistent, against 9 from photoemission on oxides and GaN: 7% off on average (our mark is 10%), and 3 are too large in size; the changes between them are 71% off (mark 50%), and 24 of 27 go the right way. This missed our marks. A search with twice the effort, from another seed, found a lower form, by over 0.02 J/m², in 3 of 34 films with an ending or moved ions that keep their phase. The largest gain was 0.09 J/m², or 8% of their mean surface energy. The records give the forms so found, but a film with no such start may have missed as much. With hydrogen on the faces, the levels depend on which of several nearly tied arrangements is lowest. In 33 of our first 94 watered films with several forms, those within 0.1 eV of each other differed by over 0.5 eV in the vacuum's step, and by up to 1.9 eV, or 30% of an ionisation energy. One-shot gaps are wider than self-consistent ones by 10% in TiO2, 32% in CeO2, and within 5% of them in our other compounds that had both."], "members": [{"member": "n = 1", "note": "A film that we count as having left this phase is 0.78 J/m² lower in r²SCAN+rVV10. Any faces with which it leaves its phase are passed over, so its faces needn't be those that it has at other thicknesses.", "r²SCAN+rVV10": 4.63, "one-shot HSE06": 5.89, "HSE06": 5.75}, {"member": "n = 2", "note": "A film that we count as having left this phase is 0.19 J/m² lower in r²SCAN+rVV10. Any faces with which it leaves its phase are passed over, so its faces needn't be those that it has at other thicknesses.", "r²SCAN+rVV10": 5.3, "one-shot HSE06": 6.52, "HSE06": 6.42}], "agreement": {"margin": 0.05, "all methods": {"on_each_member's_sign": {"agree": 2, "disagree": 0}, "on_each_pair's_order": {"agree": 1, "disagree": 0}}, "one-shot HSE06 against r²SCAN+rVV10": {"on_each_member's_sign": {"agree": 2, "disagree": 0}, "on_each_pair's_order": {"agree": 1, "disagree": 0}, "mean_difference": 1.24, "mean_absolute_difference_as_percent_of_the_mean_size": 25.0, "mean_absolute_difference_in_changes_between_members_as_percent_of_their_mean_size": 6.0}, "HSE06 against r²SCAN+rVV10": {"on_each_member's_sign": {"agree": 2, "disagree": 0}, "on_each_pair's_order": {"agree": 1, "disagree": 0}, "mean_difference": 1.12, "mean_absolute_difference_as_percent_of_the_mean_size": 22.6, "mean_absolute_difference_in_changes_between_members_as_percent_of_their_mean_size": 0.0}}}, {"quantity": "the crystal's ionisation energy through the film's faces, as their mean, in eV", "methods_and_checks": ["Single points, in VASP unless another code is named, on r²SCAN+rVV10 structures that the learned potential PET-MAD searched, at 0 K with static nuclei. One-shot HSE06 is HSE06's energy and levels on r²SCAN+rVV10's orbitals, without self-consistency. The crystals' ionisation energies in HSE06, one-shot or self-consistent, against 9 from photoemission on oxides and GaN: 7% off on average (our mark is 10%), and 3 are too large in size; the changes between them are 71% off (mark 50%), and 24 of 27 go the right way. This missed our marks. A search with twice the effort, from another seed, found a lower form, by over 0.02 J/m², in 3 of 34 films with an ending or moved ions that keep their phase. The largest gain was 0.09 J/m², or 8% of their mean surface energy. The records give the forms so found, but a film with no such start may have missed as much. With hydrogen on the faces, the levels depend on which of several nearly tied arrangements is lowest. In 33 of our first 94 watered films with several forms, those within 0.1 eV of each other differed by over 0.5 eV in the vacuum's step, and by up to 1.9 eV, or 30% of an ionisation energy. One-shot gaps are wider than self-consistent ones by 10% in TiO2, 32% in CeO2, and within 5% of them in our other compounds that had both."], "members": [{"member": "n = 1", "note": "A film that we count as having left this phase is 0.78 J/m² lower in r²SCAN+rVV10. Any faces with which it leaves its phase are passed over, so its faces needn't be those that it has at other thicknesses.", "r²SCAN+rVV10": 8.19, "one-shot HSE06": 8.9, "HSE06": 8.96}, {"member": "n = 2", "note": "A film that we count as having left this phase is 0.19 J/m² lower in r²SCAN+rVV10. Any faces with which it leaves its phase are passed over, so its faces needn't be those that it has at other thicknesses.", "r²SCAN+rVV10": 7.47, "one-shot HSE06": 8.19, "HSE06": 8.23}], "agreement": {"margin": 0.05, "all methods": {"on_each_member's_sign": {"agree": 2, "disagree": 0}, "on_each_pair's_order": {"agree": 1, "disagree": 0}}, "one-shot HSE06 against r²SCAN+rVV10": {"on_each_member's_sign": {"agree": 2, "disagree": 0}, "on_each_pair's_order": {"agree": 1, "disagree": 0}, "mean_difference": 0.715, "mean_absolute_difference_as_percent_of_the_mean_size": 9.1, "mean_absolute_difference_in_changes_between_members_as_percent_of_their_mean_size": 1.4}, "HSE06 against r²SCAN+rVV10": {"on_each_member's_sign": {"agree": 2, "disagree": 0}, "on_each_pair's_order": {"agree": 1, "disagree": 0}, "mean_difference": 0.765, "mean_absolute_difference_as_percent_of_the_mean_size": 9.8, "mean_absolute_difference_in_changes_between_members_as_percent_of_their_mean_size": 1.4}}}, {"quantity": "the energy of the change from the bare film, against free HF at 0 K, in eV for each (HF taken up)", "methods_and_checks": ["Single points, in VASP unless another code is named, on r²SCAN+rVV10 structures that the learned potential PET-MAD searched, at 0 K with static nuclei. One-shot HSE06 is HSE06's energy and levels on r²SCAN+rVV10's orbitals, without self-consistency. It hasn't been checked against measurements. A search with twice the effort, from another seed, found a lower form, by over 0.02 J/m², in 3 of 34 films with an ending or moved ions that keep their phase. The largest gain was 0.09 J/m², or 8% of their mean surface energy. The records give the forms so found, but a film with no such start may have missed as much."], "members": [{"member": "n = 1", "note": "A film that we count as having left this phase is 0.78 J/m² lower in r²SCAN+rVV10. Any faces with which it leaves its phase are passed over, so its faces needn't be those that it has at other thicknesses.", "r²SCAN+rVV10": -2.585, "r²SCAN": -2.436, "PBEsol": -2.305, "LDA": -2.769, "one-shot HSE06": -2.209, "HSE06": -2.207}, {"member": "n = 2", "note": "A film that we count as having left this phase is 0.19 J/m² lower in r²SCAN+rVV10. Any faces with which it leaves its phase are passed over, so its faces needn't be those that it has at other thicknesses.", "r²SCAN+rVV10": -2.7, "r²SCAN": -2.542, "PBEsol": -2.373, "LDA": -2.853, "one-shot HSE06": -2.291, "HSE06": -2.29}], "agreement": {"margin": 0.03, "all methods": {"on_each_member's_sign": {"agree": 2, "disagree": 0}, "on_each_pair's_order": {"agree": 1, "disagree": 0}}, "r²SCAN against r²SCAN+rVV10": {"on_each_member's_sign": {"agree": 2, "disagree": 0}, "on_each_pair's_order": {"agree": 1, "disagree": 0}, "mean_difference": 0.154, "mean_absolute_difference_as_percent_of_the_mean_size": 5.8, "mean_absolute_difference_in_changes_between_members_as_percent_of_their_mean_size": 7.8}, "PBEsol against r²SCAN+rVV10": {"on_each_member's_sign": {"agree": 2, "disagree": 0}, "on_each_pair's_order": {"agree": 1, "disagree": 0}, "mean_difference": 0.303, "mean_absolute_difference_as_percent_of_the_mean_size": 11.5, "mean_absolute_difference_in_changes_between_members_as_percent_of_their_mean_size": 40.9}, "LDA against r²SCAN+rVV10": {"on_each_member's_sign": {"agree": 2, "disagree": 0}, "on_each_pair's_order": {"agree": 1, "disagree": 0}, "mean_difference": -0.169, "mean_absolute_difference_as_percent_of_the_mean_size": 6.4, "mean_absolute_difference_in_changes_between_members_as_percent_of_their_mean_size": 27.0}, "one-shot HSE06 against r²SCAN+rVV10": {"on_each_member's_sign": {"agree": 2, "disagree": 0}, "on_each_pair's_order": {"agree": 1, "disagree": 0}, "mean_difference": 0.393, "mean_absolute_difference_as_percent_of_the_mean_size": 14.9, "mean_absolute_difference_in_changes_between_members_as_percent_of_their_mean_size": 28.7}, "HSE06 against r²SCAN+rVV10": {"on_each_member's_sign": {"agree": 2, "disagree": 0}, "on_each_pair's_order": {"agree": 1, "disagree": 0}, "mean_difference": 0.394, "mean_absolute_difference_as_percent_of_the_mean_size": 14.9, "mean_absolute_difference_in_changes_between_members_as_percent_of_their_mean_size": 27.8}}}, {"quantity": "the mean surface stress, in N/m", "methods_and_checks": ["Single points, in VASP unless another code is named, on r²SCAN+rVV10 structures that the learned potential PET-MAD searched, at 0 K with static nuclei. One-shot HSE06 is HSE06's energy and levels on r²SCAN+rVV10's orbitals, without self-consistency. It hasn't been checked against measurements. A search with twice the effort, from another seed, found a lower form, by over 0.02 J/m², in 3 of 34 films with an ending or moved ions that keep their phase. The largest gain was 0.09 J/m², or 8% of their mean surface energy. The records give the forms so found, but a film with no such start may have missed as much."], "members": [{"member": "n = 1", "note": "A film that we count as having left this phase is 0.78 J/m² lower in r²SCAN+rVV10. Any faces with which it leaves its phase are passed over, so its faces needn't be those that it has at other thicknesses.", "r²SCAN+rVV10": 3.02}, {"member": "n = 2", "note": "A film that we count as having left this phase is 0.19 J/m² lower in r²SCAN+rVV10. Any faces with which it leaves its phase are passed over, so its faces needn't be those that it has at other thicknesses.", "r²SCAN+rVV10": 1.25}]}]}